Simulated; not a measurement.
{"formula": "La3Ru8B6", "space_group": "Fmmm", "property": "optical response and colour of a metal", "method": {"name": "r²SCAN", "program": "dft", "known_error": "In our tests on 21 metals, its reflectance near 633 nm missed the measured one by 4 percentage points in the median, but by 19 to 28 in copper, TiN and AuAl₂, and in an earlier test by 38 in VN."}, "notes": ["The spectrum is that of independent particles, without local fields or spin–orbit coupling. The free electrons' damping isn't calculated, but taken as 0.1 eV. The transitions between bands are smeared by 0.1 eV, and their lifetimes, which would smooth peaks and dips, are left out.", "A reflectance is a flat surface's at normal incidence, and the colour is that of its mirror reflection in daylight. They and ε are means over polarisations. The film is free-standing and has that mean ε, and the sunlight is AM1.5G. The sphere is far smaller than the wavelength, and a value for a range is a mean over photon energy. The dip is the lowest clear local minimum from 390 to 750 nm, and its place is only rough.", "r²SCAN misplaces the f levels of La, so the transitions from or to them are unreliable.", "The lowest plasmon is taken as the first energy at which ε₁ rises through zero with an ε₂ under 2, or under 5 if that zero is sharp. The strongest peak of energy loss can lie far higher. Over 8 eV ε₁ often grazes zero, so the plasmon can be many eV wide, and another zero could have counted. Its energy hasn't been tested against measurement."], "values": {"unscreened_plasma_energy_of_free_electrons_eV": 2.98, "least_unscreened_plasma_energy_over_polarisations_eV": 2.62, "polarisation_of_plasmon_and_onset": "along a", "lowest_plasmon_eV": 12.76, "interband_onset_eV": null, "reflectance_percent": {"450 nm": 45, "550 nm": 42, "633 nm": 45, "650 nm": 47}, "permittivity_at_633_nm": {"ε1": 1.0, "ε2": 13}, "dip_in_reflectance": {"wavelength_nm": 560, "reflectance_percent": 42}, "interband_ε2": {"0.5 eV": 87, "0.75 eV": 65, "1 eV": 53, "1.25 eV": 33, "1.5 eV": 19, "2 eV": 13, "3 eV": 16, "5 eV": 8.7}, "colour_CIELAB": {"L*": 72, "a*": 2, "b*": -2, "C*": 3}, "sunlight_absorbed_by_an_opaque_piece_percent": 43, "daylight_through_a_10_nm_film_percent": 32, "width_of_hyperbolic_range_eV": 0.0, "absorption_of_a_small_sphere_in_water_um2_per_um3": {"400 to 700 nm": 14, "700 to 1350 nm": 5.8}, "mean_interband_ε2_from_800_to_2500_nm": 49}, "structure": {"cell": {"a": 5.56, "b": 9.779, "c": 17.546}, "sites": [["La", "4a", 0, 0, 0], ["La", "8i", 0, 0, 0.181], ["Ru", "8f", 0.25, 0.25, 0.25], ["Ru", "8i", 0, 0, 0.4135], ["Ru", "16j", 0.25, 0.25, 0.0859], ["B", "8h", 0, 0.3302, 0], ["B", "16m", 0, 0.1647, 0.329]], "relaxed_in": "r²SCAN", "starting_structure": "a calculated one from the Materials Project"}, "ground_state": {"method": "r²SCAN", "program": "dft", "energy_above_hull_meV_per_atom": 42, "magnetic_order": "none"}, "notes_on_the_results": {"notes": ["The free electrons' plasma energy is 2.98 eV (3.5 along a, 2.6 along b and 2.7 along c). The plasmon is given for light polarised along a, where the crystal conducts best. That polarisation's ε₁ first rises through zero at 1.92 eV, but with an ε₂ of 11 that is too damped to count as a plasmon. The lowest zero that is sharp, or has little loss, is the plasmon at 12.76 eV.", "Up to 8 eV, the mean ε₂ of the transitions between bands has a local peak of 16 at 3.5 eV. For light polarised along a, the ε₂ of the transitions between bands is already over 1 at 0.3 eV, the lowest energy that is looked at, so no onset is given. A clear window, in which it stays under 1 just above the plasmon, is looked for only where the plasmon lies under 5 eV.", "At 633 nm, depending on the polarisation, it reflects 43% along a, 46% along b and 46% along c, a contrast of 3 points.", "The absorption of a small sphere of it in water has no strong, clear peak between 0.5 and 5 eV, but rises to 58 μm² per μm³ by 5 eV. The sphere's plasmon needs ε₁ near −3.5 and a small ε₂.", "From 5.77 eV to 6.80 eV, ε₁ is negative for one polarisation and positive for another, and that is the widest of several such stretches. But to count as hyperbolic it has to be larger in size than ε₂ in both, and no such range is 0.05 eV wide. Within that stretch it comes nearest at 6.06 eV, where ε is −1.1 + 6.5i along a, 1.0 + 6.3i along b and −0.93 + 8.4i along c."]}, "run_times": {"this_property": ["r²SCAN single point with independent-particle optics (17 atoms, 320 k-points, 150 empty bands): 26 min on 16 vCPUs (AMD EPYC)."]}}